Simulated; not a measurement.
{"formula": "ZrNbSi2", "space_group": "Pmc2_1", "property": "plasma frequency and Fermi velocity", "method": {"name": "r²SCAN", "program": "The DFT code and BoltzTraP2 26.3.1", "known_error": "In our tests on 28 metals, its plasma frequencies missed the measured ones by 13% in the median and were mostly too high, most of all in the magnets Fe and FeSn, at 1.7 and 2.6 times the measured."}, "notes": ["BoltzTraP2 interpolated the bands from 658 irreducible k-points. The sums over the Fermi surface are at 300 K, without spin–orbit coupling. The plasma frequency is Drude's, unscreened. All electrons are taken to have one mean free path λ, which isn't calculated. Correlations that make electrons heavier are left out."], "values": {"plasma_frequency_eV": 3.9, "rms_fermi_velocity_1e5_m_per_s": 4.58, "resistivity_times_mean_free_path_1e-16_ohm_m2": 16.3, "lowest_plasma_frequency_eV": 3.62, "highest_plasma_frequency_eV": 4.38, "resistivity_times_mean_free_path_along_best_axis_1e-16_ohm_m2": 12.3, "resistivity_times_mean_free_path_along_worst_axis_1e-16_ohm_m2": 20.0}, "structure": {"cell": {"a": 3.764, "b": 5.171, "c": 6.759}, "sites": [["Zr", "2a", 0, 0.1223, 0], ["Nb", "2b", 0.5, 0.3716, 0.3518], ["Si", "2a", 0, 0.3899, 0.632], ["Si", "2b", 0.5, 0.1187, 0.7184]], "relaxed_in": "r²SCAN", "starting_structure": "a calculated one from the Alexandria database"}, "ground_state": {"method": "r²SCAN", "program": "dft", "energy_above_hull_meV_per_atom": 97, "magnetic_order": "none"}, "notes_on_the_results": {"notes": ["The plasma frequency is 4.38 eV along a, 3.66 along b and 3.62 along c, with a root mean square of 3.90. On their own k-mesh, these sums have 0.46 states per eV and atom at the Fermi level.", "The resistivity times λ is 12.3 × 10⁻¹⁶ Ω m² along a, 18.8 along c and 20.0 along b, with a harmonic mean of 16.3."]}, "run_times": {"this_property": ["r²SCAN single point with band energies (8 atoms, 360 k-points, bands at 105 k-points): 11 s on 4 vCPUs (AMD EPYC).", "r²SCAN single point with band energies, 4 runs (8 atoms, 360 k-points): from 7 s (bands at 260 k-points) to 14 s (bands at 320 k-points) on 16 vCPUs (AMD EPYC), summing to 47 s.", "BoltzTraP2, band interpolation and Boltzmann transport, 3 runs (8 atoms): from 4 s (5 bands, 105 irreducible k-points) to 5 s (6 bands, 658 irreducible k-points) on 4 vCPUs (Intel Xeon), summing to 13 s.", "Together these used 14 vCPU-minutes."]}}